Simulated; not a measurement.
{"formula": "C12H6N2O4Pb", "space_group": "Pmn2_1", "property": "electric field gradients and quadrupole couplings", "method": {"name": "r²SCAN+rVV10", "program": "dft", "known_error": "In our tests on 74 crystals, 83 quadrupole couplings of various elements lay typically 10% from the measured ones, and within 25% four times in five, though small ones can be far off."}, "notes": ["The gradients are for atoms at rest. Vzz is the tensor's principal value of largest size. A coupling is the size of eQVzz/h, for the isotope's tabulated quadrupole moment Q (Stone, IAEA, INDC(NDS)-0833, 2021). A site's number counts its element's sites in the structure's order.", "Spin–orbit coupling is left out, which can move the gradients at and beside Pb. In our tests it moved some heavy elements' by next to nothing, and Bi's in Bi₂Se₃ by over half.", "We haven't compared a gradient at Pb with measurement, so the known error doesn't cover it.", "Our tests had no ²H, and no ¹⁴N in a molecule. Where water or a CH₃, NH₃ or NH₄ group turns, a measured coupling is an average, and can be far smaller.", "The remaining notes are on the crystal's structure and ground state.", "The gap in r²SCAN+rVV10 is typically 20 to 30% too narrow, by our tests."], "caution": "Some of these results are doubtful; see the notes after them.", "values": {"sites": {"Pb": {"Vzz_1e21_V_per_m2": 2.03, "asymmetry": 0.31}, "C1": {"Vzz_1e21_V_per_m2": 2.65, "asymmetry": 0.7}, "C2": {"Vzz_1e21_V_per_m2": 3.17, "asymmetry": 0.15}, "C3": {"Vzz_1e21_V_per_m2": 3.53, "asymmetry": 0.34}, "C4": {"Vzz_1e21_V_per_m2": 3.45, "asymmetry": 0.65}, "C5": {"Vzz_1e21_V_per_m2": 4.21, "asymmetry": 0.04}, "C6": {"Vzz_1e21_V_per_m2": 2.59, "asymmetry": 0.36}, "O1": {"Vzz_1e21_V_per_m2": -11.1, "asymmetry": 0.81, "isotope": "17O", "quadrupole_coupling_size_MHz": 6.89, "highest_NQR_line_MHz": 1.88}, "O2": {"Vzz_1e21_V_per_m2": -13.3, "asymmetry": 0.25, "isotope": "17O", "quadrupole_coupling_size_MHz": 8.24, "highest_NQR_line_MHz": 2.44}, "N": {"Vzz_1e21_V_per_m2": -8.12, "asymmetry": 0.17, "Vzz_axis": "at 58° to its shortest bond (to C)", "isotope": "14N", "quadrupole_coupling_size_MHz": 4.01, "highest_NQR_line_MHz": 3.18}, "H1": {"Vzz_1e21_V_per_m2": 2.85, "asymmetry": 0.07, "isotope": "2H", "quadrupole_coupling_size_MHz": 0.197, "highest_NQR_line_MHz": 0.151}, "H2": {"Vzz_1e21_V_per_m2": 2.8, "asymmetry": 0.03, "isotope": "2H", "quadrupole_coupling_size_MHz": 0.194, "highest_NQR_line_MHz": 0.146}, "H3": {"Vzz_1e21_V_per_m2": 2.91, "asymmetry": 0.01, "isotope": "2H", "quadrupole_coupling_size_MHz": 0.201, "highest_NQR_line_MHz": 0.151}}}, "structure": {"cell": {"a": 14.695, "b": 3.862, "c": 9.051}, "sites": [["Pb", "2a", 0, 0.3403, -0.0239], ["C", "4b", 0.0501, 0.1659, 0.3469], ["C", "4b", 0.0999, 1.03, 0.4644], ["C", "4b", 0.164, 0.6849, 0.8513], ["C", "4b", 0.181, 0.3622, 0.2344], ["C", "4b", 0.1933, 0.0681, 0.4646], ["C", "4b", 0.2358, 0.2419, 0.3492], ["O", "4b", 0.1196, 0.805, 0.9626], ["O", "4b", 0.1298, 0.501, 0.7532], ["N", "4b", 0.0912, 0.3227, 0.2318], ["H", "4b", 0.0676, 0.9009, 0.5565], ["H", "4b", 0.2108, 0.5017, 0.1426], ["H", "4b", 0.2332, -0.0284, 0.5559]], "relaxed_in": "r²SCAN+rVV10", "starting_structure": "a measured one from the Crystallography Open Database"}, "ground_state": {"method": "r²SCAN+rVV10", "program": "dft", "energy_above_hull_meV_per_atom": 209, "magnetic_order": "none"}, "notes_on_the_results": {"notes": ["By Löwdin's projections, N's p orbital along the axis of Vzz holds 1.55 electrons, and the two across it 1.17 each on average. These counts move charge from anions to cations, so they compare only between sites with like neighbours, and to about 0.03 electron. In our tests such counts followed large changes of a gradient, but not always those of about 10%.", "Where the asymmetry is near 1, Vzz's sign and axis say little.", "The remaining notes are on the crystal's structure and ground state.", "The crystal's relaxation moved far from the starting structure.", "Its volume ends 12% smaller and its cell's c ends 11% shorter than in the measured structure from which it began, which is beyond the usual error."]}, "run_times": {"this_property": ["r²SCAN+rVV10 single point with electric field gradients (50 atoms, 84 k-points): 25 s on 16 vCPUs (AMD EPYC).", "r²SCAN+rVV10 single point (50 atoms, 84 k-points): 47 s on 16 vCPUs (AMD EPYC).", "Together these used 19 vCPU-minutes."]}}